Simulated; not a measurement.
{"material": "amorphous Sb₃₄As₂₃Se₄₃", "nominal_atomic_percent": {"As": 23.0, "Sb": 34.0, "Se": 43.0}, "how_its_cells_were_made": "A learned potential (a NEP) cooled 6 melts of about 100 atoms (starting temperature 1200 K) at 0.7 K/ps, under 0.3 GPa, and another, PET-MAD, annealed them. VASP, in r²SCAN+rVV10 without spin, then relaxed each glass's atoms and volume at 0 K. The melts were cooled under a load, which was chosen to bring six trial glasses near their measured densities. So fast a quench leaves more disorder than a real glass has, and the composition may really crystallise or unmix.", "cell": "Number 4 of 6. One cell's values scatter about the glass's.", "atoms_in_the_cell": {"As": 23, "Sb": 35, "Se": 44}, "structure": {"method": "A learned potential's quench, last relaxed in r²SCAN+rVV10 by our DFT code.", "cubic_cell_side_angstrom": 14.494, "positions_angstrom": {"As": [[0.05, 9.54, 13.91], [9.76, 4.95, 12.15], [11.05, 6.44, 10.71], [12.82, 8.56, 9.1], [12.52, 3.11, 12.05], [0.04, 3.37, 8.92], [14.2, 10.27, 10.28], [12.8, 12.83, 1.42], [8.84, 3.63, 10.36], [7.47, 2.11, 11.89], [2.74, 12.1, 5.28], [10.6, 12.45, 4.31], [3.28, 13.74, 7.07], [1.37, 10.69, 8.48], [7.83, 6.47, 12.18], [9.01, 13.82, 1.52], [8.52, 11.86, 2.9], [10.73, 12.38, 0.12], [14.43, 1.89, 6.86], [11.49, 14.25, 2.9], [8.96, 8.13, 13.64], [9.05, 6.29, 0.8], [1.07, 8.78, 11.79]], "Sb": [[6.5, 0.99, 5.36], [14.32, 6.35, 11.71], [13.79, 6.99, 5.89], [0.05, 10.81, 6.13], [4.17, 4.76, 4.44], [4.56, 8.27, 2.21], [2.58, 3.42, 12.16], [5.1, 10.35, 13.53], [6.61, 6.6, 9.01], [4.66, 0.19, 11.71], [11.71, 12.47, 8.93], [8.03, 4.96, 6.19], [1.12, 7.63, 1.02], [12.08, 11.43, 12.34], [5.22, 11.83, 4.05], [8.26, 10.77, 6.46], [4.89, 9.99, 8.68], [9.74, 7.2, 3.2], [6.68, 5.14, 14.22], [2.6, 1.68, 6.33], [0.25, 4.35, 3.21], [6.92, 13.51, 14.12], [11.0, 2.06, 10.09], [11.62, 5.49, 0.2], [5.36, 3.75, 9.26], [1.35, 13.35, 8.89], [10.15, 10.17, 1.59], [1.45, 12.87, 12.65], [9.23, 4.35, 3.64], [8.09, 13.12, 10.13], [10.68, 1.69, 5.96], [11.66, 1.4, 13.98], [9.34, 7.71, 8.94], [2.38, 1.08, 3.44], [5.14, 7.79, 6.78]], "Se": [[12.26, 9.61, 7.02], [10.16, 6.21, 7.0], [5.09, 4.44, 11.9], [11.2, 8.04, 12.54], [2.19, 5.66, 10.98], [3.66, 5.02, 8.01], [6.61, 8.98, 0.85], [11.65, 3.19, 1.4], [12.2, 6.97, 2.37], [7.98, 2.86, 14.13], [2.72, 4.39, 2.31], [1.45, 13.14, 3.59], [14.48, 2.07, 11.04], [2.55, 0.42, 13.65], [0.13, 7.15, 8.37], [6.23, 12.38, 6.39], [13.81, 14.13, 7.37], [7.09, 8.76, 5.3], [12.46, 13.7, 11.14], [11.46, 3.9, 4.83], [4.77, 12.29, 0.69], [3.48, 7.43, 0.0], [1.04, 8.7, 4.99], [7.49, 10.34, 8.91], [9.07, 0.31, 12.1], [9.65, 13.75, 8.03], [0.9, 4.9, 5.7], [6.03, 3.06, 3.78], [3.25, 1.86, 10.08], [6.16, 0.08, 9.32], [11.86, 10.49, 3.53], [5.17, 8.18, 10.55], [14.38, 1.83, 3.38], [8.57, 2.64, 7.25], [5.48, 14.25, 3.24], [5.9, 6.24, 3.09], [0.16, 5.58, 14.26], [1.79, 11.09, 0.09], [3.66, 12.31, 11.21], [13.84, 0.08, 0.08], [8.89, 0.81, 4.2], [7.36, 11.39, 12.66], [10.39, 10.76, 10.52], [12.21, 3.94, 8.64]]}}, "density": {"method": "The volume that VASP's r²SCAN+rVV10 gave after the learned potential's quench.", "known_error": "It was about 4% under the measured density in 32 chalcogenide glasses and films.", "g_per_cm3": 5.16}, "thermal_conductivity": {"method": "Calculated by the harmonic theory of Allen and Feldman, in r²SCAN+rVV10 without spin, by our plane-wave PAW DFT code. That relaxed the cell's atoms again at its volume, to 0.003 eV/Å, and found its force constants by perturbation theory, at 300 eV and Γ. They were interpolated to 4×4×4 wavevectors, with the long-ranged forces of the Born charges. A mode's diffusivity sums its couplings to the others by the heat flux, and we gave that sum's delta function a Gaussian's standard deviation of 0.34 meV, which is four spacings of the lower half of the modes. The modes have Bose–Einstein statistics, and the structure is frozen at every temperature. Anharmonicity, the long free paths of sound waves, any electrons' heat and a film's interfaces are left out.", "known_error": "It usually reads low, and it failed its check on changes. For about 35 chalcogenide glasses and films at room temperature, it gave a median of about 0.75 of the measured value, and 0.6 to 1.15 for eight in ten. Most bulk selenides read about 0.7, as did Ge₂Sb₂Te₅, the best-measured film, while one laboratory's films and two Te-rich glasses mostly read high. It followed the changes among bulk Ge–Ga–Se glasses, but among like tellurides it did worse than assuming none. Other temperatures are unchecked, and many such glasses soften or crystallise below 600 K.", "at_300_k_w_per_m_k": 0.141, "along_x_y_and_z_at_300_k_w_per_m_k": [0.129, 0.168, 0.126], "by_temperature_w_per_m_k": {"100 K": 0.128, "150 K": 0.135, "200 K": 0.138, "250 K": 0.14, "300 K": 0.141, "400 K": 0.142, "500 K": 0.142, "600 K": 0.142}}, "dielectric_response": {"method": "Perturbation theory in r²SCAN+rVV10 by our DFT code, on one shifted k-point, with the ions' part from the harmonic modes at Γ. One soft mode can dominate that part in a cell.", "known_error": "These weren't checked against measurements, and defect levels in a quenched cell's gap can inflate them. In 99 chalcogenide cells the electronic constant was a median 6% above that of a method in VASP, and the static one 9%. In this cell, the program warned that the k-points may be too few for this response.", "electronic_dielectric_constant": 12.6, "static_dielectric_constant": 24.5, "mean_born_charges_e": {"As": 0.11, "Sb": 2.47, "Se": -2.02}}, "run_times": ["r²SCAN+rVV10 relaxation, perturbation theory with a field and Allen–Feldman sums in our DFT code (102 atoms): 1,093 s on 16 vCPUs (AMD EPYC)."]}